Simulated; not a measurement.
{"formula": "Ba2PdSn2", "space_group": "C2/m", "property": "orbital make-up of the electronic states", "method": {"name": "r²SCAN, with Löwdin's projections of the states", "program": "our DFT code", "known_error": "In our tests on 61 crystals, our DFT code and VASP agreed within 0.05 eV on a centre and 1 point on a share nine times in ten, but another choice of orbitals often changes a share by 10 to 60% of itself, and typically moves a centre by 0.1 eV, or by 0.3 for an early metal's d and 0.7 for a metal's p."}, "notes": ["Our DFT code projects the states on free atoms' orbitals, made orthogonal by Löwdin's method, and our own script averages over energy, so counts and shares are approximate.", "A shell's centre is the mean energy of the middle 80% of its filled states, over all its element's atoms, and its marks are the means around their 10% and 90% points. Its count includes its share of the bonds, so a formally empty shell has one too.", "Energies are from the Fermi level, and states are counted down to −12 eV, or −17 for Ba 5p, Sn 5s and Sn 5p. A shell may have gaps between its marks, so its centre is a mean and needn't be a level. Weight in a distant band can pull a mark far out, and the centre too.", "Densities of states are of both spins, and are converged to about 5%, except beside narrow peaks and in dips. Those at the Fermi level are averaged over about 0.1 eV, so beside a steep edge they take in its tail.", "The rest of the states lies in shells that aren't named, such as most elements' outer s, or in no orbital, as between the atoms. Most metals' empty p shells aren't projected on, so their neighbours' counts and shares take in part of that weight.", "The empty d shell of Ba is projected on for the shares, and not for the counts.", "The d shell of Ba is wide enough to take in part of the neighbours' states, so its weight at the Fermi level can be too high.", "These states are calculated without spin–orbit coupling, which would split Ba 5p and Sn 5p."], "values": {"filled_shells": {"Ba 5p": {"electrons_per_atom": 6.0, "centre_eV": -13.93, "lower_mark_eV": -14.3, "upper_mark_eV": -13.6}, "Pd 4d": {"electrons_per_atom": 9.5, "centre_eV": -2.74, "lower_mark_eV": -3.6, "upper_mark_eV": -1.7}, "Sn 5s": {"electrons_per_atom": 1.6, "centre_eV": -6.96, "lower_mark_eV": -8.7, "upper_mark_eV": -3.6}, "Sn 5p": {"electrons_per_atom": 3.4, "centre_eV": -1.75, "lower_mark_eV": -5.1, "upper_mark_eV": -0.4}}, "states_at_the_fermi_level_per_eV_per_atom": 0.35, "mean_states_per_eV_per_atom_in_ranges_from_the_fermi_level": {"−1.5 to 0 eV": 0.7, "−0.3 to 0 eV": 0.48, "0 to 0.3 eV": 0.32, "0 to 1.5 eV": 0.58}, "shares_at_the_fermi_level_percent": {"Sn 5p": 48, "Ba 5d": 35, "Pd 4d": 11, "Sn 5s": 1, "the rest": 6}, "states_at_the_fermi_level_per_eV_per_atom_of_its_element": {"Ba 5d": 0.3, "Pd 4d": 0.19, "Sn 5s": 0.008, "Sn 5p": 0.42}}, "structure": {"cell": {"a": 12.444, "b": 4.714, "c": 11.988, "beta": 110.17}, "sites": [["Ba", "4i", 0.0305, 0, 0.1688], ["Ba", "4i", 0.1838, 0, 0.6162], ["Pd", "4i", 0.3374, 0, 0.1749], ["Sn", "4i", 0.2842, 0, 0.9349], ["Sn", "4i", 0.4767, 0, 0.6119]], "relaxed_in": "r²SCAN", "starting_structure": "a calculated one from the Alexandria database"}, "ground_state": {"method": "r²SCAN", "program": "our DFT code", "energy_above_hull_meV_per_atom": 81, "magnetic_order": "none"}, "notes_on_the_results": {"notes": ["Within 1.5 eV of the Fermi level the density of states, per eV and atom and averaged over about 0.1 eV, is highest (1.20) at +1.15 eV. It stays above half of that from +0.98 to +1.48 eV. Within 1.5 eV of the Fermi level it is lowest (0.27) at +0.35 eV."]}, "run_times": {"this_property": ["Our DFT code, r²SCAN single point with density of states, 2 runs (10 atoms, 8×8×8 k-mesh, 16×16×16 k-mesh for the density of states): 2.7 to 2.8 min each on 16 vCPUs (AMD EPYC).", "Of these, the runs added for the analysis of the shells (methods run: r²SCAN) used 43 vCPU-minutes.", "Of these, the runs added for the analysis of the Fermi level (methods run: r²SCAN) used 45 vCPU-minutes.", "A calculation may also rest on runs that weren't added for it."]}}